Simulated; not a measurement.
{"formula": "K3BiO4", "space_group": "P-1", "property": "band gap", "method": {"name": "HSE06, without phonons or spin–orbit coupling, but for the values that name the coupling", "program": "dft", "known_error": "In our tests on 150 semiconductors to which it gave 1 to 4 eV, HSE06 missed the measured gap by 0.3 eV on average, and was up to about 1 eV too narrow in ionic ones."}, "notes": ["The change that spin–orbit coupling makes to the gap is from HSE06 made self-consistent with it."], "structure": {"cell": {"a": 6.45, "b": 6.606, "c": 7.671, "alpha": 101.11, "beta": 97.25, "gamma": 105.76}, "sites": [["K", "2i", 0.1455, 0.2719, 0.4658], ["K", "2i", 0.1693, 0.2776, 0.9803], ["K", "2i", 0.3361, 0.7314, 0.8334], ["Bi", "2i", 0.3465, 0.8013, 0.3143], ["O", "2i", 0.0559, 0.5602, 0.2711], ["O", "2i", 0.2643, 0.9769, 0.144], ["O", "2i", 0.3167, 0.9459, 0.5735], ["O", "2i", 0.4798, 0.3969, 0.7713]], "relaxed_in": "r²SCAN", "starting_structure": "a measured one from the Crystallography Open Database"}, "values": {"band_gap_eV": 2.92, "gap_type": "direct", "valence_top_at": "Γ", "conduction_bottom_at": "Γ", "least_direct_gap_eV": 2.92, "band_gap_with_spin_orbit_eV": 2.95, "least_direct_gap_with_spin_orbit_eV": 2.95}, "ground_state": {"method": "r²SCAN", "program": "dft", "energy_above_hull_meV_per_atom": 0, "band_gap_eV": 1.84, "band_gap_with_spin_orbit_eV": 1.87, "magnetic_order": "none"}, "run_times": {"this_property": ["HSE06 single point with band energies, 2 runs (16 atoms): 22 s (18 k-points, bands at 1 k-point) and 30 s (36 k-points, bands at 6 k-points) on 16 vCPUs (AMD EPYC).", "HSE06+SOC single point with band energies (16 atoms, 18 k-points, bands at 1 k-point): 2.0 min on 16 vCPUs (AMD EPYC).", "Together these used 46 vCPU-minutes."]}}